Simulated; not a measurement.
{"formula": "AuTiF6", "space_group": "C2/m", "property": "band gap and magnetic moments under pressure", "method": {"name": "r²SCAN+U+rVV10 (U = 1.4 eV on Ti), from cells of slightly less and more volume with the shape and atoms relaxed, at 0 K", "program": "dft", "known_error": "In our tests of r²SCAN on nine mostly stiff crystals without moments, the gap's dE/d ln V was on average 1.0 eV from the measured one and its dE/dP 7 meV per GPa, though a soft crystal's error per GPa can be many times that, and those tests say nothing of a magnet's slopes."}, "notes": ["Its molecules, chains or layers are only weakly bound to one another, so the modulus, and any slope per GPa, is rough.", "The slopes leave out spin–orbit coupling, which can change them.", "The remaining notes are on the crystal's structure and ground state.", "With spin–orbit coupling a gap in r²SCAN+U+rVV10 is usually too narrow, so it needn't be nearer the real one than the gap without.", "r²SCAN+U+rVV10 can choose the wrong magnetic order, or give one to a crystal that really has none."], "caution": "Some of these results are doubtful; see the notes after them.", "values": {"gap_slope_with_pressure_meV_per_GPa": -8.2, "gap_slope_with_log_volume_eV": 0.24, "least_direct_gap_slope_with_log_volume_eV": 0.0, "log_moment_slope_with_log_volume": 0.08, "hydrostatic_bulk_modulus_GPa": 29.5}, "structure": {"cell": {"a": 8.039, "b": 5.709, "c": 5.096, "beta": 112.02}, "sites": [["Au", "2a", 0, 0, 0], ["Ti", "2d", 0, 0.5, 0.5], ["F", "4i", 0.279, 0, 0.5198], ["F", "8j", 0.0809, 0.2662, 0.7878]], "relaxed_in": "r²SCAN+U+rVV10 (U = 1.4 eV on Ti)", "starting_structure": "a calculated one from the Alexandria database"}, "ground_state": {"method": "r²SCAN+U+rVV10", "program": "dft", "energy_above_hull_meV_per_atom": 54, "band_gap_eV": 1.5, "band_gap_with_spin_orbit_eV": 1.37, "magnetic_order": "antiferromagnetic"}, "notes_on_the_results": {"notes": ["With 2% less and more volume (steps of 0.02 in ln V), and the shape and atoms relaxed, in the same magnetic order, the pressure changes by +0.64 and −0.54 GPa, which is a bulk modulus of 29.5 GPa. Each 1% of volume changes a by 1.10%, b by −0.05% and c by 0.15%, and the angles too.", "The r²SCAN+U+rVV10 gap changes by −5 meV when squeezed and by +4 meV when stretched, so dE/d ln V is 0.24 eV and dE/dP is −8.2 meV per GPa.", "The least direct gap changes by 0 meV when squeezed and by 0 meV when stretched, so its dE/d ln V is 0.00 eV and its dE/dP is 0.0 meV per GPa.", "The integral of the spin density's size, which is 0.13 μB per atom, changes by −0.18% when squeezed and by +0.16% when stretched, so d ln m/d ln V is 0.08.", "In this method a strain lowers the structure's energy, so it is mechanically unstable, and these results are for it with its symmetry kept.", "A slope of under 1 eV in the volume is within the method's error, so even its sign is unsure.", "The remaining notes are on the crystal's structure and ground state.", "The crystal has moments on Au, which has no U, and in our tests on such compounds the gap in r²SCAN+U+rVV10 was typically a third of HSE06's."]}, "run_times": {"this_property": ["r²SCAN+U+rVV10 relaxation in a fixed cell, 9 runs (16 atoms, 192 k-points, spin-polarised): from 21 s (2 steps) to 81 s (6 steps) on 16 vCPUs (Intel Xeon), summing to 7.1 min.", "r²SCAN+U+rVV10 single point with band energies, 3 runs (16 atoms, 192 k-points, spin-polarised): from 20 s to 25 s (both of those: bands at 56 k-points) on 16 vCPUs (Intel Xeon), summing to 65 s.", "Together these used 2.2 vCPU-hours."]}}